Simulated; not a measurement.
{"formula": "Ba3BiRuIrO9", "space_group": "Cc", "property": "surface energy and band edges", "of": {"face": "(1 1 0)", "terminations": ["half a plane of Ba2Bi2, with O at 0.12 Å, 2 O at 0.72 Å and 2 O at 1.07 Å beneath it as cut", "half a plane of Ba2Bi2, with O at 0.12 Å and 2 O at 0.69 Å beneath it as cut"]}, "method": {"name": "r²SCAN on a slab, with HSE06 for the band edges that are marked so", "program": "dft", "known_error": "Magnets with a gap are untested, and on ten faces of other crystals ionisation energies were on average 0.8 eV too low in r²SCAN and 0.4 eV off in HSE06, and up to 1.7 and 1.1 too low."}, "notes": ["The slab was started in the crystal's magnetic order, and no other was tried at the face.", "The moments are sizes, for each element's outermost atoms, however deep those lie. Each is within a sphere whose radius is about 0.4 of its atom's shortest bond, so a change in that bond at the face changes the value by that alone.", "The cut leaves half of one plane on each side, and a face that ends in a whole plane can have very different values.", "The slab's two sides differ, so its energy and stress are their means, and any pair of numbers is in the order of the terminations.", "The slab's atoms weren't shaken in DFT, so any distortion that orders the orbitals at the face may have been missed. In our tests with a U on six faces whose ions have a choice of orbitals, shaking lowered two surface energies, by 12 and 23%.", "The slab is bare and stoichiometric. A learned potential (PET-OMat) chose its cut and starting positions, from which r²SCAN relaxed it, with its middle held. A reconstruction may have been missed.", "The remaining notes are on the crystal's structure and ground state.", "The magnetic orders were compared without spin–orbit coupling, which is strong on Ru, and can change which is lowest.", "r²SCAN can choose the wrong magnetic order, or give one to a crystal that really has none."], "caution": "The crystal's structure or ground state is in some doubt; see the notes after the results.", "values": {"mean_surface_energy_J_per_m2": 0.68, "ionisation_energy_eV": [2.96, 3.06], "electron_affinity_eV": [2.57, 2.67], "ionisation_energy_hse06_eV": [3.63, 3.76], "electron_affinity_hse06_eV": [2.12, 2.24], "mean_tensile_surface_stress_averaged_over_directions_N_per_m": 1.1, "outer_atoms_move_out_from_slab_middle_A": [{"Bi": -0.1, "Ba": -0.26}, {"Ba": -0.24, "Bi": -0.15}], "moment_within_spheres_of_topmost_atoms_μB": [{"Ru": 1.35}, {"Ru": 1.37}], "their_moment_within_spheres_in_the_crystal_μB": [{"Ru": 1.16}, {"Ru": 1.16}]}, "structure": {"cell": {"a": 5.957, "b": 10.276, "c": 14.764, "beta": 91.84}, "sites": [["Ba", "4a", 0, 0.0054, 0], ["Ba", "4a", 0.0025, 0.3323, 0.3447], ["Ba", "4a", 0.4892, 0.1651, 0.1525], ["Bi", "4a", 0.4943, 0.4992, 0.2481], ["Ru", "4a", 0.0117, 0.3349, 0.9165], ["Ir", "4a", 0.4823, 0.1657, 0.5851], ["O", "4a", 0.0329, 0.1764, 0.8482], ["O", "4a", 0.1915, 0.4062, 0.1798], ["O", "4a", 0.2254, 0.0921, 0.6513], ["O", "4a", 0.2325, 0.2607, 0.0105], ["O", "4a", 0.2635, 0.2401, 0.4894], ["O", "4a", 0.2613, 0.4087, 0.8544], ["O", "4a", 0.3032, 0.0908, 0.3295], ["O", "4a", 0.4608, 0.3273, 0.6594], ["O", "4a", 0.4993, 0.0081, 0.4999]], "relaxed_in": "r²SCAN", "starting_structure": "a calculated one from the Materials Project", "slab": {"atoms": 180, "thickness_A": 15.5, "surface_cell": {"a": 11.88, "b": 15.83, "gamma": 68.9}}}, "ground_state": {"method": "r²SCAN", "program": "dft", "energy_above_hull_meV_per_atom": 11, "magnetic_order": "antiferromagnetic"}, "notes_on_the_results": {"notes": ["The cut breaks 21.7 Ba–O (2.73 to 3.30 Å) and 6.8 Bi–O (2.22 to 2.36 Å) bonds per nm², besides 1.1 Ba–O (3.43 Å) contacts, for the two new faces together.", "The values leave out spin–orbit coupling, which takes the crystal's gap from 0.39 to 0.36 eV, and can move both band edges.", "Another cut of this face gives 0.7 J/m², as the mean of its two sides.", "The remaining notes are on the crystal's structure and ground state.", "The ground state's band edges weren't searched for again with spin–orbit coupling, so its gap with that may be too wide.", "Without a U, the gap in r²SCAN of a compound with moments on an open d shell can be several times too narrow."]}, "run_times": {"this_property": ["The learned potential PET-OMat, first guess at the structure, which DFT may not use (60 atoms): 14 s on 4 vCPUs (Intel Xeon).", "The learned potential PET-OMat, screening and relaxations of candidate slabs, 5 runs: from 16 s (at most 96 atoms) to 11 min (at most 200 atoms, 11 faces) on 16 vCPUs, summing to 19 min.", "r²SCAN relaxation in a fixed cell, 10 runs (spin-polarised, cell with vacuum): from 2.5 min (60 atoms, 12 k-points, 9 steps) to 18 min (180 atoms, 4 k-points, 10 steps) on 16 vCPUs, summing to 79 min.", "r²SCAN relaxation in a fixed cell, 6 runs (spin-polarised, cell with vacuum): from 7.7 min (120 atoms, 12 k-points, 7 steps) to 35 min (120 atoms, 28 k-points, 10 steps) on 32 vCPUs, summing to 1.7 h.", "r²SCAN single point, 20 runs (spin-polarised): from 51 s (60 atoms, 8 k-points, cell with vacuum) to 31 min (240 atoms, 6 k-points, cell with vacuum) on 16 vCPUs, summing to 2.6 h.", "r²SCAN single point, 10 runs (spin-polarised): from 10 min (60 atoms, 300 k-points) to 57 min (180 atoms, 20 k-points, cell with vacuum) on 32 vCPUs (Intel Xeon), summing to 5.6 h.", "r²SCAN single point with band energies, 5 runs (spin-polarised, cell with vacuum): from 12 min to 29 min (both of those: 120 atoms, 60 k-points, bands at 22 k-points) on 32 vCPUs, summing to 1.7 h.", "r²SCAN single point with band energies, 3 runs (spin-polarised): from 30 s (60 atoms, 12 k-points, bands at 1 k-point) to 23 min (180 atoms, 6 k-points, bands at 14 k-points, cell with vacuum) on 16 vCPUs, summing to 24 min.", "HSE06 single point with band energies (60 atoms, 6 k-points, bands at 4 k-points, spin-polarised): 4.9 min on 32 vCPUs (Intel Xeon).", "HSE06 single point, 2 runs (spin-polarised, cell with vacuum): 9.9 min (60 atoms, 8 k-points) and 35 min (120 atoms, 4 k-points) on 16 vCPUs (AMD EPYC).", "HSE06 single point (120 atoms, 4 k-points, spin-polarised, cell with vacuum): 31 min on 32 vCPUs (Intel Xeon).", "Together these used 395 vCPU-hours.", "These runs were for 6 cuts of its faces together."]}}